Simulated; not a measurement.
{"formula": "C13H17NO4", "space_group": "P-1", "property": "relaxed structure and formation energy", "method": {"name": "r²SCAN+rVV10", "program": "dft", "known_error": "On molecular and organic crystals with hydrogen in our tests, none with a Hubbard U, it put 14 formation energies 0.1 eV per atom below their measured enthalpies, and made volumes 5% too small, on average. Its competing phases and elements may have used any of our builds. Put on one zero, their energies agreed within 0.13 meV per atom in nine of ten, but about one magnetic run in fifty ended in another state."}, "notes": ["The hull is built from a list of measured and predicted phases of these elements, in the same method. Most of those were relaxed by a learned potential and then loosely by DFT, which in a few left the potential's cell as it was.", "The formation energy leaves out zero-point energy, which matters with so much hydrogen, and in our tests those of compounds rich in N–H bonds lay 0.06 to 0.19 eV per atom below their measured enthalpies.", "The cohesive energy is relative to free atoms, and not to free molecules.", "An organic compound can lie far above the hull and still keep, since its bonds change only over high barriers.", "The groups are judged by their atoms' distances, and leave out bonds to metals.", "A label such as C1 counts that element's sites, in the structure's order.", "The formation energy is relative to graphite, H₂ molecules, O₂ molecules and N₂ molecules.", "Our list of phases has no other structure of this formula, so none was compared.", "In a crystal of molecules, the gap in r²SCAN+rVV10 was typically 35 to 45% narrower than by G₀W₀ in our tests."], "values": {"formation_energy_eV_per_atom": -0.328, "energy_above_hull_meV_per_atom": 137, "cohesive_energy_eV_per_atom": 4.79, "band_gap_eV": 4.25, "gap_is_direct": false, "least_direct_gap_eV": 4.28, "density_g_per_cm3": 1.39, "volume_Å3_per_atom": 8.57, "magnetic_order": "none", "covalent_groups_of_non_metals_per_formula_unit": {"C13H17NO4": 1}, "dimensions_of_bonding": 0, "is_polar": false, "nearest_neighbours_Å": {"H–O": 1.01, "H–N": 1.02, "C–H": 1.08, "C–O": 1.23, "C–C": 1.39}, "neighbours": {"C1": "1 O at 1.48 Å and 3 C at 1.52 Å", "C2": "2 O at 1.23 and 1.34 Å and 1 N at 1.36 Å", "C3": "3 C (2 at 1.39 and 1 at 1.52 Å)", "C4": "1 H at 1.09 Å, 1 N at 1.44 Å and 2 C at 1.52 Å", "C5, C9 and C10": "3 H at 1.09 Å and 1 C at 1.52 Å", "C6, C7, C8, C11 and C13": "1 H at 1.08 to 1.09 Å and 2 C at 1.39 Å (C–C–C 120°)", "C12": "2 O at 1.23 and 1.31 Å (124° apart) and 1 C at 1.52 Å", "H1, H2, H3, H4, H5, H6, H7, H8, H9, H11, H13, H14, H15, H16 and H17": "1 C at 1.08 to 1.09 Å", "H10": "1 O at 1.01 Å, facing 1 O at 1.57 Å (O–H···O 177°)", "H12": "1 N at 1.02 Å, facing 1 O at 2.06 Å (N–H···O 159°)", "O1": "2 C at 1.34 and 1.48 Å (121° apart)", "O2": "1 H at 1.01 Å and 1 C at 1.31 Å", "O3 and O4": "1 C at 1.23 Å", "N": "1 H at 1.02 Å and 2 C at 1.36 and 1.44 Å (C–N–C 119°)"}, "lowest_mixture_of_other_formulas": [{"formula": "C", "share_of_atoms": 0.329}, {"formula": "H2O", "space_group": "R-3", "share_of_atoms": 0.257, "formation_energy_eV_per_atom": -1.067, "structure_is_from": "the Materials Project"}, {"formula": "CH4", "space_group": "I-43m", "share_of_atoms": 0.214, "formation_energy_eV_per_atom": -0.258, "structure_is_from": "the Materials Project"}, {"formula": "NH3·H2O", "space_group": "Pbca", "share_of_atoms": 0.2, "formation_energy_eV_per_atom": -0.675}], "energy_above_that_mixture_meV_per_atom": 137}, "structure": {"cell": {"a": 5.184, "b": 10.4, "c": 12.008, "alpha": 105.75, "beta": 94.15, "gamma": 103.36}, "sites": [["C", "2i", 0.0021, 0.4691, 0.2272], ["C", "2i", 0.0057, 0.3076, 0.8031], ["C", "2i", 0.0094, 0.9867, 0.7144], ["C", "2i", 0.0723, 0.097, 0.8325], ["C", "2i", 0.0955, 0.4078, 0.1123], ["C", "2i", 0.1054, 0.2172, 0.5006], ["C", "2i", 0.1409, 0.8811, 0.5303], ["C", "2i", 0.1982, 0.9832, 0.6375], ["C", "2i", 0.2172, 0.6368, 0.7443], ["C", "2i", 0.2282, 0.5299, 0.3297], ["C", "2i", 0.235, 0.1128, 0.3159], ["C", "2i", 0.2607, 0.0603, 0.9142], ["C", "2i", 0.2929, 0.2141, 0.4236], ["H", "2i", 0.0736, 0.6319, 0.9583], ["H", "2i", 0.1146, 0.9059, 0.13], ["H", "2i", 0.1537, 0.2951, 0.5852], ["H", "2i", 0.1389, 0.7217, 0.7325], ["H", "2i", 0.1557, 0.5843, 0.4073], ["H", "2i", 0.1769, 0.3218, 0.1187], ["H", "2i", 0.2516, 0.484, 0.0912], ["H", "2i", 0.2866, 0.8792, 0.4698], ["H", "2i", 0.286, 0.5885, 0.6634], ["H", "2i", 0.3179, 0.9062, 0.9624], ["H", "2i", 0.292, 0.4442, 0.3487], ["H", "2i", 0.3777, 0.2703, 0.8266], ["H", "2i", 0.3818, 0.1102, 0.2558], ["H", "2i", 0.3989, 0.5997, 0.3112], ["H", "2i", 0.3888, 0.0613, 0.6613], ["H", "2i", 0.3869, 0.6778, 0.8145], ["H", "2i", 0.4861, 0.2893, 0.448], ["O", "2i", 0.1394, 0.4267, 0.7876], ["O", "2i", 0.1768, 0.9321, 0.9161], ["O", "2i", 0.238, 0.7334, 0.2036], ["O", "2i", 0.4702, 0.1414, 0.9699], ["N", "2i", 0.1783, 0.2355, 0.8275]], "relaxed_in": "r²SCAN+rVV10", "before_relaxation": {"source": "a measured one from the Crystallography Open Database", "space_group": "P-1", "cell": {"a": 5.309, "b": 10.548, "c": 12.514, "alpha": 104.55, "beta": 95.6, "gamma": 103.43}, "sites": [["C", "2i", 0.0016, 0.4812, 0.2289], ["C", "2i", 0.0047, 0.2986, 0.8013], ["C", "2i", 0.0106, 0.9832, 0.7167], ["C", "2i", 0.0729, 0.0902, 0.8292], ["C", "2i", 0.0978, 0.4251, 0.1229], ["C", "2i", 0.1064, 0.2119, 0.4885], ["C", "2i", 0.1298, 0.8842, 0.5414], ["C", "2i", 0.1912, 0.9835, 0.6443], ["C", "2i", 0.2142, 0.6247, 0.7488], ["C", "2i", 0.2219, 0.5397, 0.3288], ["C", "2i", 0.2262, 0.1155, 0.3135], ["C", "2i", 0.2627, 0.0561, 0.9099], ["C", "2i", 0.2835, 0.2125, 0.4162], ["H", "2i", 0.0446, 0.6047, 0.9389], ["H", "2i", 0.0911, 0.9135, 0.1404], ["H", "2i", 0.1465, 0.2767, 0.5579], ["H", "2i", 0.1494, 0.7004, 0.7417], ["H", "2i", 0.1522, 0.5744, 0.3947], ["H", "2i", 0.1646, 0.3497, 0.1291], ["H", "2i", 0.2351, 0.4946, 0.1106], ["H", "2i", 0.251, 0.8834, 0.4926], ["H", "2i", 0.2722, 0.5863, 0.6806], ["H", "2i", 0.2963, 0.9179, 0.9675], ["H", "2i", 0.3015, 0.4698, 0.3391], ["H", "2i", 0.3414, 0.2631, 0.8344], ["H", "2i", 0.3473, 0.1166, 0.2646], ["H", "2i", 0.3514, 0.612, 0.3157], ["H", "2i", 0.3517, 0.0491, 0.664], ["H", "2i", 0.3587, 0.6549, 0.8097], ["H", "2i", 0.4433, 0.2786, 0.4362], ["O", "2i", 0.1359, 0.4156, 0.786], ["O", "2i", 0.1852, 0.9335, 0.9168], ["O", "2i", 0.231, 0.7407, 0.2047], ["O", "2i", 0.4628, 0.1379, 0.9632], ["N", "2i", 0.1761, 0.2276, 0.8237]]}}, "measured": ["Measured at an unlisted temperature: a = 5.309 Å, b = 10.548 Å, c = 12.514 Å, α = 104.55°, β = 95.60° and γ = 103.43° (Acta Crystallographica C, 1996; COD 2005830). The relaxed volume is 7.8% smaller. In the measured cell, the relaxed fractional coordinates put every atom but H within 0.20 Å of its measured place, and every H within 0.36 Å. A measured place of H is often rough, above all where it was found with X-rays, which hardly see H and put it too near the atom that it is bonded to."], "notes_on_the_results": {"notes": ["DFT reaches this structure both by itself and after a learned potential has taken the relaxation's first steps. No distortion of lower symmetry was looked for, except any that an order of spins or orbitals brings, so the crystal may be unstable against one.", "Its volume ends 8% smaller than in the measured structure from which it began. The calculation leaves out thermal and zero-point expansion.", "The strongest bonds, judged by their lengths, form separate C₁₃H₁₇O₄N groups, and the shortest contact between those is H–O at 1.57 Å. Between atoms other than H it is O–O at 2.58 Å.", "No moments survive from a start with parallel spins.", "The band gap is indirect, from the zone-boundary point k = (0.5, −0.5, 0.5) to the zone-boundary point k = (0, 0, 0.5). The least direct gap lies at the zone-boundary point k = (0.5, 0, −0.5). Here k is in the reciprocal axes of the conventional cell."]}, "run_times": {"relaxation_and_ground_state": ["The learned potential PET-MAD, first guess at the structure, which DFT may not use (70 atoms): 74 s on 4 vCPUs (AMD EPYC).", "r²SCAN+rVV10 single point, 2 runs (70 atoms, spin-polarised): 11 s (20 k-points) and 25 s (16 k-points) on 16 vCPUs.", "r²SCAN+rVV10 relaxation, 4 runs (70 atoms): from 12 s (20 k-points, 2 steps) to 40 s (16 k-points, 15 steps) on 16 vCPUs (Intel Xeon), summing to 2.0 min.", "r²SCAN+rVV10 single point with band energies, 2 runs (70 atoms, 20 k-points): 34 s (bands at 37 k-points) and 65 s (bands at 82 k-points) on 16 vCPUs (Intel Xeon).", "Together these used 73 vCPU-minutes."]}}